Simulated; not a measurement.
{"formula": "SrAu2O4", "space_group": "I4_1/a", "property": "refractive index and optical absorption", "method": {"name": "r²SCAN by independent particles, moved to HSE06's gap, without excitons, local fields, phonons or spin–orbit coupling", "program": "dft", "known_error": "In our tests on 54 crystals with direct gaps over 1.2 eV, it missed the refractive index measured below the gap by 3% on average, while Abbe numbers were about a quarter too high, and absorption near the edge was often only half the measured."}, "notes": ["If p, d or f levels of Au form a band edge, spin–orbit coupling mixes them, which can brighten a weak or forbidden transition, though not one that parity forbids.", "If this gap lies between the filled and the empty d levels of Au, excitations within that shell can absorb light far below it.", "The onsets share the error of HSE06's gap. In our one test on a compound with trivalent Cu, Ag or Au, the mixed-valent AgO, HSE06's gap was a few tenths of an eV narrower than the measured one, though it often overstates other metals' gaps between d levels.", "The remaining notes are on the crystal's structure and ground state.", "In our tests on compounds of Rh, Ir, Pd, Pt or Au with oxygen or a halogen, the gap in r²SCAN was typically 30 to 50% narrower than HSE06's, which may itself be too wide.", "With spin–orbit coupling a gap in r²SCAN is usually too narrow, so it needn't be nearer the real one than the gap without."], "caution": "Some of these results are doubtful; see the notes after them.", "values": {"refractive_index_at_long_wavelengths": 2.33, "electronic_permittivity": 5.42, "refractive_index_at_589_nm": 2.43, "refractive_index_at_589_nm_by_polarisation": {"across c": 2.34, "along c": 2.59}, "birefringence_at_long_wavelengths": 0.212, "birefringence_at_589_nm": 0.245, "abbe_number": 17, "onset_of_direct_absorption_at_1_per_μm_eV": 3.64, "onset_above_band_gap_eV": 0.39, "onset_of_direct_absorption_at_10_per_μm_eV": 4.27, "direct_absorption_at_589_nm_per_μm": 0, "efficiency_of_an_ideal_solar_cell_0.5_μm_thick_by_direct_absorption_percent": 1.1}, "structure": {"origin_choice": 2, "cell": {"a": 6.212, "c": 10.189}, "sites": [["Sr", "4a", 0, 0.25, 0.125], ["Au", "8d", 0, 0, 0.5], ["O", "16f", 0.151, 0.4692, 0.3269]], "relaxed_in": "r²SCAN", "starting_structure": "a measured one from the Crystallography Open Database"}, "ground_state": {"method": "r²SCAN", "program": "dft", "energy_above_hull_meV_per_atom": 0, "magnetic_order": "none"}, "notes_on_the_results": {"notes": ["Every transition is moved up by 1.29 eV, which makes the least direct gap 3.27 eV, as in HSE06. That is also its band gap, to within 0.02 eV.", "The transition across r²SCAN's least direct gap, at Γ, is forbidden or nearly so: its Kane energy 2|p|²/m is under 0.01 eV. The first transition at that point whose mean Kane energy is 1 eV or more lies 2.08 eV higher.", "Direct absorption that is under 1 per μm, but can still matter in a thick piece, begins at the least direct gap of 3.27 eV.", "The polarisations' onsets lie close together: their spread, from where one reaches 1 per μm to where all do, is 0.02 eV.", "Up to 10 eV, the mean ε₂, smoothed, has peaks of 10 at 5.4 eV and 6.8 at 8.1 eV.", "Spin–orbit coupling, which is left out, narrows the least direct gap by 0.13 eV, and may move the onsets by as much.", "In hindsight, the test on AgO probably shows no error of HSE06's."]}, "run_times": {"this_property": ["HSE06 single point with band energies (14 atoms, 4×4×4 k-mesh, bands at 2 k-points): 52 s on 16 vCPUs (AMD EPYC).", "r²SCAN single point with independent-particle optics, 2 runs (14 atoms, 5×5×5 k-mesh): 13 s (1 k-point for the optics, 31 empty bands) and 90 s (53 empty bands) on 4 vCPUs (AMD EPYC).", "Together these used 21 vCPU-minutes."]}}